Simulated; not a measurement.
{"formula": "KPdPuS3", "space_group": "Cmcm", "property": "Bader charges", "method": {"name": "r²SCAN, with Bader's analysis of the density", "program": "our DFT code", "known_error": "In our tests on over 100 crystals, our DFT code's and VASP's mean charges of an element differed by 0.01 e in the median, and by about 0.3 e at most, in perchlorates, where our DFT code's match a calculation with all the electrons."}, "notes": ["Sites are numbered by element in the order of the structure's list, and are given only where an element's atoms differ by 0.05 e or more.", "A Bader charge is not an oxidation state: in a salt it's usually smaller, and in an alloy it also counts how the atoms share the space.", "Our own script averages the atoms' charges, and gives any maximum of the density on a bond between two like atoms of a non-metal or metalloid to those atoms.", "The values leave out spin–orbit coupling.", "The remaining notes are on the crystal's structure and ground state.", "A partly filled 5f shell has several states in r²SCAN, and a calculation can end in one that is up to 0.1 eV per atom above the lowest, with another gap and another ranking of the magnetic orders.", "r²SCAN puts the filled 5f levels of plutonium too high and the empty ones too low, so the real gap may be much wider than r²SCAN's.", "r²SCAN can choose the wrong magnetic order, or give one to a crystal that really has none."], "caution": "The crystal's structure or ground state is in some doubt; see the notes after the results.", "structure": {"cell": {"a": 4.095, "b": 13.646, "c": 10.371}, "sites": [["K", "4c", 0, 0.2623, 0.25], ["Pd", "4c", 0, 0.5476, 0.25], ["Pu", "4a", 0, 0, 0], ["S", "4c", 0, 0.9484, 0.25], ["S", "8f", 0, 0.3746, 0.5435]], "relaxed_in": "r²SCAN", "starting_structure": "a calculated one from the Alexandria database"}, "values": {"mean_charges_e": {"K": 0.84, "Pd": 0.15, "Pu": 1.86, "S": -0.95}, "charges_of_unlike_sites_e": {"S1": -0.91, "S2": -0.97}, "mean_basin_volumes_Å3": {"K": 21.5, "Pd": 19.4, "Pu": 18.6, "S": 28.5}}, "ground_state": {"method": "r²SCAN", "program": "our DFT code", "energy_above_hull_meV_per_atom": 80, "magnetic_order": "antiferromagnetic"}, "notes_on_the_results": {"notes": ["The remaining notes are on the crystal's structure and ground state.", "The ground state's moments on plutonium are the spins alone, without the orbital moments that spin–orbit coupling brings. The real moments on plutonium, and their order, may be quite different, or they may vanish."]}, "run_times": {"this_property": ["Our DFT code, r²SCAN single point with Bader charges (24 atoms, 144 k-points, spin-polarised): 71 s on 16 vCPUs (Intel Xeon)."]}}